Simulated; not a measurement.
{"formula": "TiFe2Pt3", "space_group": "Pmmm", "property": "band gap", "method": {"name": "HSE06, without phonons or spin–orbit coupling", "program": "dft", "known_error": "In our tests HSE06 closed several narrow gaps, of up to 0.3 eV, and an optical one of 0.75 eV. A zero can also be false where the real crystal has a lower symmetry."}, "notes": ["The remaining notes are on the crystal's structure and ground state.", "r²SCAN puts the magnetic metals Cr, Fe and Co too low in energy beside many of their compounds, so one that has been made can seem unstable, most of all where that element is among its competing phases.", "r²SCAN can give a metal moments that are too large, or that the real one lacks, and can choose the wrong order."], "structure": {"cell": {"a": 2.772, "b": 3.773, "c": 8.224}, "sites": [["Ti", "1a", 0, 0, 0], ["Fe", "2q", 0, 0, 0.3442], ["Pt", "1h", 0.5, 0.5, 0.5], ["Pt", "2t", 0.5, 0.5, 0.1704]], "relaxed_in": "r²SCAN", "starting_structure": "a calculated one from the Alexandria database"}, "values": {"band_gap_eV": 0.0}, "ground_state": {"method": "r²SCAN", "program": "dft", "energy_above_hull_meV_per_atom": 30, "band_gap_eV": 0.0, "band_gap_with_spin_orbit_eV": 0.0, "magnetic_order": "ferrimagnetic"}, "notes_on_the_results": {"notes": ["Neither spin has a gap at the Fermi level in HSE06."]}, "run_times": {"this_property": ["HSE06 single point with band energies (6 atoms, 216 k-points, bands at 10 k-points, spin-polarised): 37 s on 16 vCPUs (AMD EPYC).", "HSE06 single point (6 atoms, 216 k-points, spin-polarised): 40 s on 16 vCPUs (AMD EPYC).", "Together these used 21 vCPU-minutes."]}}